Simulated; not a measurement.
{"formula": "NiV2S4", "space_group": "Fd-3m", "property": "magnetic ground state among collinear orders", "method": {"name": "r²SCAN", "program": "dft", "known_error": "On metals of V to Ni other than oxides and halides in our tests, it told rightly whether a magnet has a net moment or is an antiferromagnet in 82 of 96, made strong magnets' net moments 14% too large on average, and gave moments to 13 of 22 that have no magnetic order. Its competing phases and elements may have used any of our builds. Put on one zero, their energies agreed within 0.13 meV per atom in nine of ten, but about one magnetic run in fifty ended in another state."}, "notes": ["The moments are spins alone, and a site's is that within a sphere whose radius is about 0.4 of its atom's shortest bond.", "The polarisation is averaged over about 0.1 eV.", "Moments that are too large can reverse the polarisation's sign, as they do in iron.", "In our tests r²SCAN made most magnetic metals' net moments too large, a few by over half. A weak moment can be several times too large, and even a large one may not be real.", "Without a U, r²SCAN can turn an insulating sulfide or selenide with moments into a metal, as r²SCAN did GaV₄S₈ in our tests, though most such metals had no gap in HSE06 either."], "caution": "Some of these results are doubtful; see the notes after them.", "structure": {"origin_choice": 2, "cell": {"a": 9.775}, "sites": [["Ni", "8a", 0.125, 0.125, 0.125], ["V", "16d", 0.5, 0.5, 0.5], ["S", "32e", 0.254, 0.254, 0.254]], "relaxed_in": "r²SCAN", "starting_structure": "a calculated one from the Alexandria database"}, "values": {"magnetic_order": "ferrimagnetic", "kind_of_order_is_decided_in_this_method": true, "net_moment_μB_per_formula_unit": 2.01, "magnetisation_T": 0.2, "site_moments_μB": {"Ni": -0.95, "V": 1.51, "S": -0.11}, "spin_polarisation_at_fermi_level_percent": 95, "list_of_orders": [{"order": "the ground state's order (spins opposed in none of the V–V pairs at 3.46 Å, all of the Ni–V pairs at 4.05 Å and none of the Ni–Ni pairs at 4.23 Å)", "energy_meV_per_magnetic_atom": 0}, {"order": "spins opposed in half of the V–V pairs at 3.46 Å, 3/4 of the Ni–V pairs at 4.05 Å and none of the Ni–Ni pairs at 4.23 Å", "energy_meV_per_magnetic_atom": 31}, {"order": "spins opposed in 2/3 of the V–V pairs at 3.46 Å, half of the Ni–V pairs at 4.05 Å and all of the Ni–Ni pairs at 4.23 Å (0.7 μB on Ni)", "energy_meV_per_magnetic_atom": 34}]}, "ground_state": {"method": "r²SCAN", "program": "dft", "energy_above_hull_meV_per_atom": 35}, "notes_on_the_results": {"notes": ["By their coarse meshes of k-points, the list's energies can be several meV off.", "Another structure of this formula, one from the Materials Project in space group C2/m, lies 26 meV per atom below the crystal.", "Spins are parallel out to 3.46 Å, and opposed in all of the Ni–V pairs at 4.05 Å and in none of the Ni–Ni pairs at 4.23 Å.", "This is the lowest state found from 19 collinear starts. The list's distances and energies, per Ni or V atom, are from rougher runs with fewer k-points, on the structure relaxed from parallel spins. Some spins of a parallel start turned over by themselves, so there is no relaxed parallel state to compare with. The list leaves out further states, from +45 up.", "It isn't a half-metal: the minority spin has a gap of 0.22 eV, but the Fermi level lies 0.09 eV below it."]}}